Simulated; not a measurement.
{"formula": "K3NaU2Se6", "space_group": "C2/m", "property": "relaxed structure and formation energy", "method": {"name": "r²SCAN+rVV10", "program": "dft", "known_error": "On compounds of Pa to Cm in our tests, with or without rVV10, it missed over 50 measured formation enthalpies by 0.07 to 0.08 eV per atom and 147 volumes by 2.2% on average. Its competing phases and elements may have used any of our builds. Put on one zero, their energies agreed within 0.13 meV per atom in nine of ten, but about one magnetic run in fifty ended in another state."}, "notes": ["A learned potential took the relaxation's first steps, and DFT finished it. No distortion of lower symmetry was looked for, except any that an order of spins or orbitals brings, so the crystal may be unstable against one.", "The values with spin–orbit coupling rest on a further run, with no atom moved and the spins started along c. All the others leave it out. With Pa to Cm we haven't tested the coupling's effect on the formation energy against measurement, and it can differ much between functionals and between programs.", "The hull is built from a list of measured and predicted phases of these elements, in the same method. Most of those were relaxed by a learned potential and then loosely by DFT, which in a few left the potential's cell as it was.", "In our tests the cohesive energies of Th to Cm missed by up to 1 eV per atom.", "A label such as K1 counts that element's sites, in the structure's order.", "The formation energy is relative to bcc K, bcc Na, α-U and trigonal Se.", "Our list of phases has no other structure of this formula, so none was compared.", "A partly filled 5f shell has several states in r²SCAN, and a calculation can end in one that is up to 0.1 eV per atom above the lowest, with another gap and another ranking of the magnetic orders.", "The moments on uranium are the spins alone, without the orbital moment, which opposes the spin and is usually as large or larger. The real moments on uranium, and their order, may be quite different, or they may vanish.", "Uranium has no stable isotope, so this crystal is radioactive.", "Its two gaps alone don't show whether spin–orbit coupling has inverted the bands.", "r²SCAN+rVV10 can give a metal moments that are too large, or that the real one lacks, and can choose the wrong order."], "caution": "Some of these results are doubtful; see the notes after them.", "structure": {"cell": {"a": 7.356, "b": 12.734, "c": 7.904, "beta": 108}, "sites": [["K", "2a", 0, 0, 0], ["K", "4g", 0, 0.3421, 0], ["Na", "2d", 0, 0.5, 0.5], ["U", "4h", 0, 0.1675, 0.5], ["Se", "4i", 0.215, 0, 0.7063], ["Se", "8j", 0.2481, 0.3223, 0.7102]], "relaxed_in": "r²SCAN+rVV10", "before_relaxation": {"source": "a calculated one from the Alexandria database", "space_group": "C2/m", "cell": {"a": 7.423, "b": 12.855, "c": 8.014, "beta": 107.99}, "sites": [["K", "2a", 0, 0, 0], ["K", "4g", 0, 0.3411, 0], ["Na", "2d", 0, 0.5, 0.5], ["U", "4h", 0, 0.1674, 0.5], ["Se", "4i", 0.2122, 0, 0.7037], ["Se", "8j", 0.2477, 0.3214, 0.7061]]}}, "values": {"formation_energy_eV_per_atom": -1.597, "energy_above_hull_meV_per_atom": 0, "cohesive_energy_eV_per_atom": 4.27, "band_gap_eV": 0.0, "states_at_fermi_level_per_eV_per_atom": 0.18, "unenhanced_sommerfeld_coefficient_mJ_per_K2_per_mol_of_atoms": 0.42, "density_g_per_cm3": 5.14, "volume_Å3_per_atom": 29.34, "magnetic_order": "ferromagnetic", "kind_of_order_is_decided_in_this_method": true, "net_moment_μB_per_formula_unit": 4.0, "formation_energy_with_spin_orbit_eV_per_atom": -1.601, "band_gap_with_spin_orbit_eV": 0.12, "dimensions_of_bonding": 3, "is_polar": false, "nearest_neighbours_Å": {"U–Se": 2.85, "Na–Se": 3.03, "K–Se": 3.19}, "neighbours": {"K1": "6 Se (2 at 3.19 and 4 at 3.34 Å) [KSe₆ octahedron, angles 78 to 102°]", "K2": "6 Se (2 at 3.23, 2 at 3.29 and 2 at 3.35 Å) [KSe₆ octahedron, angles 77 to 105°]", "Na": "6 Se (2 at 3.03 and 4 at 3.06 Å) [NaSe₆ octahedron, angles 84 to 96°]", "U": "6 Se at 2.85 Å [USe₆ octahedron, angles 83 to 93°]", "Se1": "2 U at 2.85 Å, 1 Na at 3.03 Å and 3 K (1 at 3.19 and 2 at 3.29 Å)", "Se2": "2 U at 2.85 Å, 1 Na at 3.06 Å and 3 K (1 at 3.23, 1 at 3.34 and 1 at 3.35 Å)"}, "lowest_mixture_of_other_formulas": [{"formula": "K2USe3", "space_group": "C2/m", "share_of_atoms": 0.75, "formation_energy_eV_per_atom": -1.606, "structure_is_by_analogy": true}, {"formula": "Na2USe3", "space_group": "C2/m", "share_of_atoms": 0.25, "formation_energy_eV_per_atom": -1.519, "structure_is_by_analogy": true}], "energy_above_that_mixture_meV_per_atom": -13}, "notes_on_the_results": {"notes": ["The states at the Fermi level are averaged over about 0.1 eV. Its bands overlap so little that this average may be what gives it most of them, so they and the Sommerfeld coefficient are only rough.", "Through its 6 Se, Na shares edges with 6 U. Through its 6 Se, U shares edges with 3 Na and 3 U. That count leaves out K.", "The relaxed crystal is itself among the listed phases, one from Alexandria.", "The gap depends on the magnetic order: on the k-points of the final runs in r²SCAN+rVV10, an order with opposed spins at +19.5 meV per U has a gap of about 0.4 eV, where the given order has none.", "Any gap is under 0.05 eV, as the valence and conduction bands touch or nearly do. r²SCAN puts the filled 5f levels of uranium too high and the empty ones too low, which can close a gap, and then makes its magnetic order unreliable.", "Its bands, in r²SCAN+rVV10, touch or overlap only slightly, and that functional can close a real gap."]}, "run_times": {"relaxation_and_ground_state": ["The learned potential PET-OMat, first guess at the structure, which DFT may not use (12 atoms): 8 s on 4 vCPUs (Intel Xeon).", "r²SCAN+rVV10 single point (12 atoms, 3×3×3 k-mesh, spin-polarised): 1.9 min on 4 vCPUs (Intel Xeon).", "r²SCAN+rVV10 single point, 6 runs (12 atoms, spin-polarised): from 26 s (135 k-points, light settings) to 2.7 min (384 k-points) on 16 vCPUs, summing to 6.4 min.", "r²SCAN+rVV10 relaxation, 3 runs (spin-polarised): from 5.9 min (12 atoms, 5×5×5 k-mesh, 6 steps) to 18 min (48 atoms, 16 k-points, 4 steps) on 16 vCPUs (Intel Xeon), summing to 34 min.", "r²SCAN+rVV10 single point, 15 runs: from 12 s (12 atoms, 135 k-points, light settings) to 3.9 min (24 atoms, 192 k-points, spin-polarised) on 16 vCPUs, summing to 17 min.", "r²SCAN+rVV10 single point with band energies, 3 runs (12 atoms, 384 k-points, spin-polarised): from 2.3 min (bands at 20 k-points) to 5.3 min (bands at 216 k-points) on 16 vCPUs (Intel Xeon), summing to 11 min.", "r²SCAN+rVV10 single point with density of states (12 atoms, 63 k-points, 504-point k-mesh for the density of states, spin-polarised): 86 s on 16 vCPUs (Intel Xeon).", "r²SCAN+rVV10+SOC single point with density of states (12 atoms, 63 k-points, 504-point k-mesh for the density of states): 9.6 min on 16 vCPUs (Intel Xeon).", "r²SCAN+rVV10+SOC single point with band energies, 2 runs (12 atoms, 63 k-points): 48 s (bands at 16 k-points) and 71 s (with a search for the band edges over many further k-points) on 16 vCPUs.", "Together these used 22 vCPU-hours."]}}